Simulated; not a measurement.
{"property": "capture of carriers at a defect's level", "host": "germanium", "formula": "Ge", "space_group": "Fd-3m", "defect": "Se on a site of Ge", "symbol": "Se_Ge", "level": "(+2/+1)", "series": ["Capture at the levels of Se_Ge in germanium", "Capture at the (+2/+1) level of Se_Ge in germanium, alone and with a neighbouring defect", "Capture at the (+2/+1) level of defects on a site of Ge in germanium", "Capture at the (+2/+1) level of Se on a group-IV site, in several hosts"], "method": "Every value is calculated by DFT, and not measured, in our plane-wave PAW DFT code. Each is under its method's name: the screened hybrid HSE06; DD-r²SCAN, which is r²SCAN with a share of 1/ε∞ = 0.065 of unscreened exact exchange; the middle-range hybrid HISS; or plain r²SCAN, whose gap is too narrow. The cell has 216 sites, on the measured lattice (at 298 K, doi:10.1107/S0021889875010965), with a shifted 2×2×2 k-mesh and smooth cutoffs centred on 360 eV (HSE06 and HISS) and 450 eV (DD-r²SCAN and r²SCAN). The defect's runs and the band edges take large frozen cores for Ge. Each charge's start came from a search of many sites, shapes and spins in r²SCAN and HSE06. HSE06 relaxed those starts. To find two states that a downhill path joins, one charge's structure is then given the other charge and relaxed. Each method relaxed both states at those spins, and followed each along the line through the minima, with closed shells kept unpolarised. Lower electronic states were searched for at both minima's structures, and not at the other points. The points take a looser SCF tolerance than the default, which moved a test's energy by under 0.2 meV. Where the carrier leaves its orbital on the defect, the difference of the two curves is extended as a straight line. Levels have Kumagai and Oba's correction (Phys. Rev. B 89, 195205), and count from that method's own band edges. Cross-sections follow Alkauskas, Yan and Van de Walle (Phys. Rev. B 90, 075202), on each method's anharmonic curves. All take HSE06's electron–phonon coupling with the bands within 26 meV of the edge, uncorrected for the cell's charge, and a point charge's Sommerfeld factor at HSE06's harmonic mean mass. That analysis is by our own code. There is no spin–orbit coupling, dispersion term, vibrational entropy or narrowing of the gap by vibrations.", "lab_check": {"result": "This kind missed most of the marks that were set before it was compared with measurements. Only its levels passed. The figures are HSE06's, mostly for Si, Ge and GaN, and no gate oxide or silicon nitride was checked.", "levels": "Passed in HSE06 and DD-r²SCAN, and missed in the other two. 55 of 57 were found, and missed by 0.13 eV on average (10% of the gap), and by up to 0.67. DD-r²SCAN's missed by 0.13, HISS's by 0.18 and r²SCAN's by 0.28. Differences within a host missed by 0.14 eV, which is 90% of their mean size, though those over 0.2 eV had the right sign in 93% of pairs. The only three in oxides (Ga₂O₃ and ZnO) were all about 0.4 eV too shallow (34 to 71% of their depth). HSE06's gaps of GaN and AlN are 8% too narrow, and the other hybrids' 5 to 16% too wide. Oxides' gaps may be further off.", "relaxation_energies": "Missed. 20 were too large by 0.17 eV on average (53% of the measured mean), as an offset and not a factor, and the other hybrids' were larger still. In GaN about 0.07 eV of that comes from how the measured ones are defined. Changes within a host were good to 28%, and those over 0.1 eV had the right sign in 96% of pairs. Ten phonon energies were 37% too low, largely as they leave out the ions beyond the cell.", "light": "Missed. All 16 energies were too low, by 0.45 eV on average (17%; DD-r²SCAN's missed by 12% and HISS's by 11%) and by up to 1.3 in ZnO, though changes over 0.2 eV within a host all had the right sign. Ten widths in GaN were within 11% on average, but their order was unreliable.", "cross_sections": "Missed badly. 30 of 44 got a value. The 16 that release under three times their relaxation energy were off by a median factor of 10, and by up to 10⁵. The other 14 were off by a median factor of about 6,000, and by up to 10¹⁰ or more, nearly all too low, as were all 7 at attractive centres.", "barriers": "Missed. The cross-sections' own had a value for only 11, which missed by 0.02 eV on average, or as much as their size. Of the 16 classical barriers on the curves, 8 were under 0.1 eV, and the rest were 0.12 to 2.3 eV. So a high barrier or a small cross-section here doesn't show that the real capture is slow."}, "known_error": "A random sample, of 69 levels of 25 defects, was repeated in HSE06 in a cell about twice as large, at one k-point. In gaps over 2 eV the levels moved by 0.3% of the gap on average, the relaxation energies by 1.5% of their mean and the barriers by 5% of theirs. In narrower gaps those were 1.3%, 7% and 27%, the last mostly in a few cases. Cross-sections typically moved under twofold, but at worst by over 10⁵ (in Ge). By the later, fuller set of those repeats, about one in nine distances between the minima, and one in seven Huang–Rhys factors, moved by 10% or more. Searching 26 crossings in all coordinates changed their barriers by about 20% of their mean, and lowered 5 by over 0.1 eV. In a small cell, VASP's HSE06 repeated 172 sums of the two relaxation energies to 0.3% of their mean in the wider gaps, and to 0.5% in the narrower. In one more it ended in another electronic state, and was 55% higher. A barrier that rests on an extended curve is rough. Searching 47 defects again, with three times the random moves, found a state that was over 0.1 eV lower at 5 of their 154 stable charges (3%), all in oxides.", "definitions": "Q is the mass-weighted distance along the straight line from the higher charge's minimum (x = 0) to the lower's (x = 1). A charge's relaxation energy is its energy at the other's structure above its own minimum. Its phonon energy is from the cell's curvature along Q about that minimum, and its Huang–Rhys factor counts the phonons in its relaxation. A barrier on the curves is the least classical energy at which the two states meet, with the carrier at its band's edge. Tunnelling or a crossing off the line can make a real activation energy far lower, and a repulsive centre's field adds to it. Marcus's is (released − λ)²/4λ, for the mean relaxation energy λ, where the two are within twofold. A capture is inverted if it releases more than the final charge's relaxation energy. Light's energies are vertical ones, between the level and that band's edge. They're given where they lie in the gap and both charges keep the carrier on the defect, and don't show that it glows. A width is at half height, for a Gaussian. It takes one vibration along the line for all those in the cell, and so is narrower than they would give wherever soft and stiff ones both take part. A cross-section is for direct capture by many phonons alone, into one final structure, and is the coefficient over √(3kT/m), with the density-of-states mass. It leaves out capture through excited or hydrogen-like states, other vibrations, Auger capture and light, so a real one can be far larger. The carrier is taken to be in its band, though many oxides trap holes by themselves. A host's atom between the sites, with an empty site beside it, has sometimes just swung aside by about 1 Å, with its bonds whole. A small v is a vacancy.", "band_gap_eV": {"HSE06": 0.79, "DD-r²SCAN": 0.7, "HISS": 1.06, "r²SCAN": 0.45}, "level_above_valence_band_eV": {"HSE06": 0.3, "DD-r²SCAN": 0.2, "HISS": 0.51, "r²SCAN": 0.04}, "distance_between_the_minima_u½Å": {"HSE06": 0.71, "DD-r²SCAN": 0.7, "HISS": 0.72, "r²SCAN": 0.62}, "longest_move_of_an_atom_Å": {"HSE06": 0.02, "DD-r²SCAN": 0.02, "HISS": 0.02, "r²SCAN": 0.01}, "states": [{"charge": 2, "net_spin_μB": 0, "structure_in_HSE06": "One Se lies on a 4-fold site of Ge, with 4 Ge at 2.59 Å.", "relaxation_energy_eV": {"HSE06": 0.02, "DD-r²SCAN": 0.02, "HISS": 0.03, "r²SCAN": 0.02}, "phonon_energy_meV": {"HSE06": 20, "DD-r²SCAN": 20, "HISS": 21, "r²SCAN": 21}, "Huang_Rhys_factor": {"HSE06": 1.2, "DD-r²SCAN": 1.2, "HISS": 1.3, "r²SCAN": 0.96}}, {"charge": 1, "net_spin_μB": 1, "structure_in_HSE06": "One Se lies on a 4-fold site of Ge, with 4 Ge at 2.60 Å.", "relaxation_energy_eV": {"HSE06": 0.02, "DD-r²SCAN": 0.02, "HISS": 0.03, "r²SCAN": 0.02}, "phonon_energy_meV": {"HSE06": 20, "DD-r²SCAN": 20, "HISS": 21, "r²SCAN": 20}, "Huang_Rhys_factor": {"HSE06": 1.2, "DD-r²SCAN": 1.2, "HISS": 1.3, "r²SCAN": 0.93}}], "electron_capture": {"reaction": "Se_Ge(+2) + e⁻ → Se_Ge(+1)", "centre": "attractive", "energy_released_eV": {"HSE06": 0.49, "DD-r²SCAN": 0.5, "HISS": 0.55, "r²SCAN": 0.4}, "barrier_rests_on_an_extended_curve_in": "HSE06, DD-r²SCAN, HISS and r²SCAN", "barrier_on_the_curves_eV": {"HSE06": "over 2.5", "DD-r²SCAN": "over 2.5", "HISS": "over 2.5", "r²SCAN": "over 2.5"}, "Marcus's_barrier_eV": {"HSE06": 2.21, "DD-r²SCAN": 2.38, "HISS": "over 2.5", "r²SCAN": 1.9}, "emitted_light_eV": {"HSE06": 0.47, "DD-r²SCAN": 0.48, "HISS": 0.53, "r²SCAN": 0.38}, "its_width_at_0_K_eV": {"HSE06": 0.05, "DD-r²SCAN": 0.05, "HISS": 0.06, "r²SCAN": 0.04}, "absorbed_light_that_frees_the_carrier_eV": {"HSE06": 0.52, "DD-r²SCAN": 0.53, "HISS": 0.58, "r²SCAN": 0.42}, "doubts_on_the_cross_section": "In HSE06 the capture releases over three times its relaxation energy, where one vibration gives far too little, and other routes usually take over. An attractive centre often captures much faster through its hydrogen-like states.", "direct_multiphonon_cross_section_at_300_K_cm²": {"HSE06": "under 1e-24", "DD-r²SCAN": "under 1e-24", "HISS": "under 1e-24", "r²SCAN": "under 1e-24"}, "in_HSE06": {"coupling_eV_per_u½Å": 0.018, "coupling_taken_at": "Se_Ge(+1)", "Sommerfeld_factor_at_300_K": 7.4}}, "hole_capture": {"reaction": "Se_Ge(+1) + h⁺ → Se_Ge(+2)", "centre": "repulsive", "energy_released_eV": {"HSE06": 0.3, "DD-r²SCAN": 0.2, "HISS": 0.51, "r²SCAN": 0.04}, "barrier_on_the_curves_eV": {"HSE06": 0.7, "DD-r²SCAN": 0.29, "HISS": 2.02, "r²SCAN": 0.01}, "Marcus's_barrier_eV": {"HSE06": 0.78, "DD-r²SCAN": 0.32, "HISS": 2.09, "r²SCAN": 0.01}, "emitted_light_eV": {"HSE06": 0.28, "DD-r²SCAN": 0.17, "HISS": 0.48}, "its_width_at_0_K_eV": {"HSE06": 0.05, "DD-r²SCAN": 0.05, "HISS": 0.06}, "absorbed_light_that_frees_the_carrier_eV": {"HSE06": 0.33, "DD-r²SCAN": 0.22, "HISS": 0.54, "r²SCAN": 0.06}, "doubts_on_the_cross_section": "In HSE06 the capture releases over three times its relaxation energy, where one vibration gives far too little, and other routes usually take over. The coupling along the line is very weak, as it is where symmetry forbids it, so other vibrations, or a band just past the edge, may carry the capture.", "direct_multiphonon_cross_section_at_300_K_cm²": {"HSE06": "under 1e-24", "DD-r²SCAN": 4.6e-23, "HISS": "under 1e-24", "r²SCAN": 8.5e-21}, "in_HSE06": {"coupling_eV_per_u½Å": 0.0, "coupling_taken_at": "Se_Ge(+2)", "Sommerfeld_factor_at_300_K": 0.24}}, "agreement_between_methods": {"the_level_lies": {"in the gap's lower half": "HSE06, DD-r²SCAN, HISS and r²SCAN"}, "the_lower_barrier_on_the_curves_is": {"the hole's": "HSE06, DD-r²SCAN, HISS and r²SCAN"}, "the_electron's_capture_is": {"inverted": "HSE06, DD-r²SCAN, HISS and r²SCAN"}, "the_hole's_capture_is": {"inverted": "HSE06, DD-r²SCAN, HISS and r²SCAN"}, "range_of_λ_among_the_hybrids_as_percent_of_its_mean": 13}, "atoms_in_HSE06": {"orbital_that_takes_the_carrier": "By Löwdin's projections at x = 0.5 and one k-point, which can make like atoms differ, it has 12% on Ge4 (mostly p), 12% on Ge2 (mostly p), 12% on Ge3 (mostly p), 8% on Ge1 (mostly p) and 8% on Se1 (mostly s), and 15% on the half of the atoms that is furthest from the defect.", "bonds_and_near_distances_that_change_most_Å_from_+2_to_+1": ["Ge1–Ge10 2.455 → 2.442", "Ge1–Ge7 2.455 → 2.442", "Ge1–Ge11 2.455 → 2.442", "Ge2–Ge5 2.455 → 2.442", "Ge9–Ge2 2.455 → 2.442", "Ge6–Ge2 2.455 → 2.442"], "columns": "atom | place at x = 0, in Å from the defect's middle | move to x = 1, in Å | moments at x = 0 and 1, in μB", "nearest_atoms": ["Se1 | 0.00 0.00 0.00 | 0.00 0.00 0.00 | 0.00 0.05", "Ge1 | -1.50 1.50 -1.50 | -0.01 0.01 -0.01 | 0.00 0.10", "Ge2 | 1.50 1.50 1.50 | 0.01 0.01 0.01 | 0.00 0.10", "Ge3 | -1.50 -1.50 1.50 | -0.01 -0.01 0.01 | 0.00 0.10", "Ge4 | 1.50 -1.50 -1.50 | 0.01 -0.01 -0.01 | 0.00 0.10", "Ge5 | 2.85 -0.04 2.85 | 0.00 0.01 0.00 | 0.00 0.01", "Ge6 | 2.85 2.85 -0.04 | 0.00 0.00 0.01 | 0.00 0.01", "Ge7 | -2.85 -0.04 -2.85 | 0.00 0.01 0.00 | 0.00 0.01", "Ge8 | 2.85 0.04 -2.85 | 0.00 -0.01 0.00 | 0.00 0.01", "Ge9 | -0.04 2.85 2.85 | 0.01 0.00 0.00 | 0.00 0.01", "Ge10 | 0.04 2.85 -2.85 | -0.01 0.00 0.00 | 0.00 0.01", "Ge11 | -2.85 2.85 0.04 | 0.00 0.00 -0.01 | 0.00 0.01"]}, "curves_in_HSE06": {"columns": "x | Q in u½Å | the cell's energy in eV above its own minimum, of Se_Ge(+2) | of Se_Ge(+1). Brackets mark a point that the curve leaves out, as one charge's electrons are changing their state there or before it, and a dash one that wasn't obtained.", "points": ["-10.51 | -7.42 | 2.593 | –", "-7.65 | -5.40 | 1.394 | (1.640)", "-4.96 | -3.50 | 0.595 | (0.806)", "-2.37 | -1.67 | 0.138 | 0.267", "0.00 | 0.00 | 0.000 | 0.024", "0.50 | 0.35 | 0.006 | 0.006", "1.00 | 0.71 | 0.025 | 0.000", "3.40 | 2.40 | 0.292 | 0.143", "5.90 | 4.16 | 0.888 | 0.606", "8.40 | 5.93 | 1.821 | 1.406", "11.00 | 7.76 | 3.160 | 2.606"]}, "host_crystal": {"primitive_cell_Å": ["0.0000 2.8289 -2.8289", "-2.8285 -2.8288 0.0000", "0.0000 2.8289 2.8289"], "supercell_matrix": [[3, 6, 3], [3, 0, 3], [3, 0, -3]], "nearest_image_Å": 17, "means_over_directions_in_HSE06": {"optical_permittivity": 15.36, "static_permittivity": 15.4}, "masses_of_one_band_and_valley_in_HSE06": {"electron": {"density_of_states": 0.21, "harmonic_mean": 0.12}, "hole": {"density_of_states": 0.39, "harmonic_mean": 0.077}}}, "run_times": ["HSE06 relaxation and search for lower electronic states in our DFT code, 3 runs (216 atoms): 34 to 44 s each on one H100.", "HSE06 in our DFT code: both charges' relaxations, the points of both curves, and the searches for lower electronic states (216 atoms): 335 s on one H100.", "HSE06 relaxation of the perfect supercell, and band edges in the primitive cell, in our DFT code (216 atoms): 15 s on one H100.", "HSE06 electron–phonon couplings with the band edges in our DFT code (216 atoms): 265 s on one H100.", "DD-r²SCAN in our DFT code: both charges' relaxations, the points of both curves, and the searches for lower electronic states (216 atoms): 621 s on one H100.", "DD-r²SCAN relaxation of the perfect supercell, and band edges in the primitive cell, in our DFT code (216 atoms): 23 s on one H200.", "HISS in our DFT code: both charges' relaxations, the points of both curves, and the searches for lower electronic states (216 atoms): 366 s on one H100.", "HISS relaxation of the perfect supercell, and band edges in the primitive cell, in our DFT code (216 atoms): 36 s on one H200.", "r²SCAN in our DFT code: both charges' relaxations, the points of both curves, and the searches for lower electronic states (216 atoms): 3,328 s on 32 vCPUs (AMD EPYC).", "r²SCAN relaxation of the perfect supercell, and band edges in the primitive cell, in our DFT code (216 atoms): 61 s on 32 vCPUs (AMD EPYC)."]}